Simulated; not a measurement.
{"formula": "K7N12Cl", "space_group": "R-3", "property": "orbital make-up of the electronic states", "method": {"name": "r²SCAN, with Löwdin's projections of the states", "program": "our DFT code", "known_error": "In our tests on 61 crystals, our DFT code and VASP agreed within 0.05 eV on a centre and 1 point on a share nine times in ten, but another choice of orbitals often changes a share by 10 to 60% of itself, and typically moves a centre by 0.1 eV, or by 0.3 for an early metal's d and 0.7 for a metal's p."}, "notes": ["Our DFT code projects the states on free atoms' orbitals, made orthogonal by Löwdin's method, and our own script averages over energy, so counts and shares are approximate.", "A shell's centre is the mean energy of the middle 80% of its filled states, over all its element's atoms, and its marks are the means around their 10% and 90% points. Its count includes its share of the bonds, so a formally empty shell has one too.", "What a shell has below the lowest energy that is counted, as in the 2s bands of N, O and F, is left out, so its count can be short.", "Energies are from the Fermi level, and states are counted down to −12 eV, or −17 for K 3p. A shell may have gaps between its marks, so its centre is a mean and needn't be a level. Weight in a distant band can pull a mark far out, and the centre too.", "Densities of states are of both spins, and are converged to about 5%, except beside narrow peaks and in dips. Those at the Fermi level are averaged over about 0.1 eV, so beside a steep edge they take in its tail.", "The empty d shell of K isn't projected on, though those of Ca, Sr and Ba are. So the other atoms' figures take in part of that weight, and can read up to about a fifth higher than they would beside one of those three.", "The rest of the states lies in shells that aren't named, such as most elements' outer s, or in no orbital, as between the atoms. Most metals' empty p shells aren't projected on, so their neighbours' counts and shares take in part of that weight.", "The remaining notes are on the crystal's structure and ground state.", "r²SCAN can give a metal moments that are too large, or that the real one lacks, and can choose the wrong order."], "caution": "The crystal's structure or ground state is in some doubt; see the notes after the results.", "structure": {"cell": {"a": 11.463, "c": 11.065}, "sites": [["K", "3a", 0, 0, 0], ["K", "18f", 0.0631, 0.2466, 0.6487], ["N", "18f", 0.0103, 0.2379, 0.1381], ["N", "18f", 0.0806, 0.2253, 0.207], ["Cl", "3b", 0, 0, 0.5]], "relaxed_in": "r²SCAN", "starting_structure": "a calculated one from the Alexandria database"}, "values": {"filled_shells": {"K 3p": {"electrons_per_atom": 6.0, "centre_eV": -15.64, "lower_mark_eV": -16.3, "upper_mark_eV": -15.5}, "N 2p": {"electrons_per_atom": 3.4, "centre_eV": -7.41, "lower_mark_eV": -9.7, "upper_mark_eV": -2.4}, "Cl 3p": {"electrons_per_atom": 5.8, "centre_eV": -5.32, "lower_mark_eV": -5.4, "upper_mark_eV": -5.2}}, "states_at_the_fermi_level_per_eV_per_atom": 0.4, "mean_states_per_eV_per_atom_in_ranges_from_the_fermi_level": {"−1.5 to 0 eV": 0.2, "−0.3 to 0 eV": 0.41, "0 to 0.3 eV": 0.53, "0 to 1.5 eV": 0.5}, "shares_at_the_fermi_level_percent": {"N 2p": 91, "the rest": 9}, "states_at_the_fermi_level_per_eV_per_atom_of_its_element": {"N 2p": 0.61, "Cl 3p": 0.005}}, "ground_state": {"method": "r²SCAN", "program": "our DFT code", "energy_above_hull_meV_per_atom": 44, "magnetic_order": "ferromagnetic", "kind_of_order_is_decided_in_this_method": false}, "notes_on_the_results": {"notes": ["Within 1.5 eV of the Fermi level the density of states, per eV and atom and averaged over about 0.1 eV, is highest (0.90) at +0.45 eV. It stays above half of that from +0.08 to +0.62 eV. Unaveraged, it is under 0.002, as in a gap or a very light band, from about −5.17 to −0.87 eV.", "The remaining notes are on the crystal's structure and ground state.", "The magnetic order is undecided, since the lowest states are too close to rank with confidence."]}, "run_times": {"this_property": ["Our DFT code, r²SCAN single point with density of states (20 atoms, 5×5×5 k-mesh, 9×9×9 k-mesh for the density of states, spin-polarised): 1.8 min on 16 vCPUs (Intel Xeon)."]}}